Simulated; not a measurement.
{"formula": "Rb3CoO4", "space_group": "Imm2", "property": "refractive index and optical absorption", "method": {"name": "r²SCAN+U by independent particles, moved to HSE06's gap, without excitons, local fields, phonons or spin–orbit coupling", "program": "dft"}, "notes": ["The onsets share the error of HSE06's gap. In our tests on eight compounds of Cr, Fe, Co or Ni without moments, HSE06's gap was always wider than the measured one, by 0.5 to 2.3 eV, about as much as it lay above plain r²SCAN's.", "Coordinates of k are in the reciprocal axes of the conventional cell.", "The remaining notes are on the crystal's structure and ground state.", "In a compound of low-spin Fe, Co or Ni without moments, the gap in r²SCAN+U can be too wide as well as too narrow."], "caution": "Some of these results are doubtful; see the notes after them.", "structure": {"cell": {"a": 6.016, "b": 8.407, "c": 6.353}, "sites": [["Rb", "2a", 0, 0, 0], ["Rb", "4d", 0, 0.2393, 0.4743], ["Co", "2b", 0, 0.5, 0.0298], ["O", "4c", 0.2751, 0, 0.6875], ["O", "4d", 0, 0.3328, 0.8834]], "relaxed_in": "r²SCAN+U (U = 2.3 eV on Co)", "starting_structure": "a calculated one from the Alexandria database"}, "values": {"refractive_index_at_long_wavelengths": 1.82, "electronic_permittivity": 3.31, "refractive_index_at_589_nm": 1.91, "refractive_index_at_589_nm_by_polarisation": {"along a": 1.91, "along b": 1.91, "along c": 1.9}, "birefringence_at_long_wavelengths": 0.011, "birefringence_at_589_nm": 0.012, "abbe_number": 9.9, "onset_of_direct_absorption_at_1_per_μm_eV": 3.02, "onset_above_band_gap_eV": 0.0, "onset_of_direct_absorption_at_10_per_μm_eV": 3.3, "direct_absorption_at_589_nm_per_μm": 0, "efficiency_of_an_ideal_solar_cell_0.5_μm_thick_by_direct_absorption_percent": 4.0}, "ground_state": {"method": "r²SCAN+U", "program": "dft", "energy_above_hull_meV_per_atom": 101, "magnetic_order": "none"}, "notes_on_the_results": {"notes": ["The shift to HSE06's gap, of 1.41 eV, is probably set by d or f levels. It would then be false for the other transitions, and this spectrum far from the real one.", "Every transition is moved up by 1.41 eV, which makes the least direct gap 3.02 eV, as in HSE06. That is also its band gap.", "The transition across r²SCAN+U's least direct gap, at the zone-boundary point k = (0, 1, 0), is weak: its Kane energy 2|p|²/m is 0.12 eV, as a mean over polarisations (0.37 along a, 0.00 along b and 0.00 along c). No transition at that point up to 3.0 eV higher has a mean Kane energy of 1 eV.", "Some polarisation reaches 1 per μm at 3.02 eV, and at 3.24 eV all of them do, a spread of 0.22 eV. By axis, it is first reached at 3.02 eV along a, 3.18 eV along b and 3.24 eV along c.", "Up to 10 eV, the mean ε₂, smoothed by 0.1 eV, has 6 peaks, of which the lowest in energy and the most prominent are 3.2 at 3.5 eV, 4.6 at 4.6 eV, 5.3 at 6.1 eV and 6.5 at 7.1 eV.", "Sunlight (AM1.5G) offers 1.7 mA/cm² above the band gap of 3.02 eV, of which a film 500 nm thick on a mirror, with no reflection at its front, absorbs 1.6. With only the radiative loss of a perfect absorber with that gap, a film's efficiency would be 4.0%.", "If this gap lies between the filled and the empty d levels of Co, HSE06 may overstate it, since in pyrite it sets such levels over 1 eV farther apart than GW does (Zhang and Jiang, 2021, Front. Chem. 9, 747972). The onsets would then be too high, and the index too low.", "The remaining notes are on the crystal's structure and ground state.", "The crystal's relaxation began in space group C2 with 8 atoms in the primitive cell, and ended within 0.03 Å of the higher symmetry of space group Imm2.", "Another structure of this formula, one built by analogy with a form of K₃CoO₄, in space group Pnma, lies 63 meV per atom below the crystal."], "on_the_method": {"known_error": "In our test on pyrite, in which so large a shift was set by d levels, this method put the edge of absorption over 1 eV too high."}}, "run_times": {"this_property": ["HSE06 single point with band energies (8 atoms, 60 k-points, bands at 6 k-points): 13 s on 16 vCPUs (AMD EPYC).", "r²SCAN+U single point with independent-particle optics (8 atoms, 6×6×6 k-mesh, 71 bands, k·p interpolation between the k-points): 90 s on 4 vCPUs (Intel Xeon).", "r²SCAN+U single point with independent-particle optics (8 atoms, 6×6×6 k-mesh, 1 k-point for the optics, 19 empty bands): 38 s on 4 vCPUs (Intel Xeon).", "Together these used 12 vCPU-minutes."]}}